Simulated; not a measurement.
{"formula": "FeSbSe", "space_group": "P2_1/c", "property": "point defect", "of": {"defect": "Br on Se's site"}, "method": {"name": "DD-RSH-CAM supercell at one k-point, with the atoms held where r²SCAN left them after a search in PBEsol, and corrected for its size", "program": "VASP 6.6.1, with our DFT code for the band gap and the permittivities, and pydefect 0.10.1 for the correction", "known_error": "Seventeen donors' levels were 0.19 eV from measured ones on average, but the six deeper than 0.1 eV were 0.4 off and the worst 1.7."}, "notes": ["Charges from +1 to −1 were calculated, in a supercell of 72 atoms whose images lie 11.5 Å apart. There, at one mean-value k-point, away from Γ, VASP relaxed nine defect structures with PBEsol, and then, with r²SCAN, the best at each charge that the defect held. A relaxation stops, often at its first step in the second functional, once it is predicted to gain under 4 meV more in the first or 8 meV in the second, and that gain is counted. One that runs out of steps may have up to 50 meV left. The size correction (after Kumagai and Oba) uses a static permittivity of 34 to 36 by axis.", "VASP then ran DD-RSH-CAM on three of the defect's structures and on the perfect cell, with the atoms held. Those are the states that were stable in r²SCAN or might become so, and the hybrid hasn't tested any other charge. The valence-band top is the perfect cell's highest level, moved by r²SCAN's step from its k-point to the true top, and the gap of 0.4 eV is DD-RSH-CAM's by our DFT code. These values leave out spin–orbit coupling, which hardly changes the ground state's gap. DD-RSH-CAM's share of exact exchange falls from 100% at short range to 4% at long range, which is the inverse of the crystal's electronic permittivity, and is half way between at 0.3 Å. Where a band edge is made of d levels whose shell isn't full, DD-RSH-CAM's gap can be far too wide: by 1 to 3 eV in the monoxides from MnO to NiO (Liu et al., 2020, J. Phys.: Condens. Matter 32, 015502). In our tests it is 0.7 eV too wide in TiO₂, whose shell is empty, and in LiCoO₂, whose cobalt has no moment, it is 6.5 eV where HSE06 gives 4.2."], "caution": "Some of these results are doubtful; see the notes after them.", "values": {"stable_charges": null, "transition_levels": null}, "structure": {"cell": {"a": 6.205, "b": 6.099, "c": 6.211, "beta": 113.35}, "sites": [["Fe", "4e", 0.2096, 0.0089, 0.202], ["Sb", "4e", 0.3569, 0.638, 0.1248], ["Se", "4e", 0.1461, 0.1376, 0.8278]], "relaxed_in": "r²SCAN", "starting_structure": "a calculated one from the Materials Project"}, "ground_state": {"method": "r²SCAN", "program": "our DFT code", "energy_above_hull_meV_per_atom": 137, "magnetic_order": "none"}, "notes_on_the_results": {"notes": ["Its levels in DD-RSH-CAM aren't settled, since not every run finished soundly.", "Counting from the valence-band top, the study from r²SCAN's energies, in HSE06's gap of 1.2 eV, has (+1/0) at 0.64 eV. That puts (+1/0) 0.53 eV below HSE06's conduction-band bottom.", "These further numbers aren't settled. By DD-RSH-CAM's own states, at +1 and −1, (+1/−1) lies 0.12 eV above the valence-band top.", "The remaining notes are on the crystal's structure and ground state.", "Without spin–orbit coupling, a narrow gap in r²SCAN of a compound of Sb, Te, Hg or Tl can be too wide as well as too narrow."]}, "run_times": {"this_property": ["Our DFT code, r²SCAN DFPT permittivity and Born charges with their ground state (12 atoms, 180 k-points, further k-points of its own for the field's response): 64 s on 16 vCPUs (AMD EPYC).", "Our DFT code, RPA@r²SCAN dielectric matrix at one q-point with its ground state (12 atoms, 4 k-points, 900 empty bands, 150 eV screening cutoff): 27 s on 16 vCPUs (AMD EPYC).", "Our DFT code, DD-RSH-CAM single point, 2 runs (12 atoms, 72 k-points): 3.5 to 3.9 min each on 16 vCPUs (AMD EPYC).", "Our DFT code, DD-RSH-CAM's screened stand-in single point with band energies (12 atoms, 72 k-points, bands at 8 k-points): 5.2 min on 16 vCPUs (AMD EPYC).", "Our DFT code, r²SCAN single point (12 atoms, 48 k-points): 12 s on 4 vCPUs (AMD EPYC).", "Our DFT code, HSE06 single point with band energies (12 atoms, 72 k-points, bands at 8 k-points): 4.6 min on 16 vCPUs (AMD EPYC).", "Our DFT code, HSE06 single point (12 atoms, 72 k-points): 1.9 min on 16 vCPUs (AMD EPYC).", "Our DFT code, r²SCAN single point with band energies (12 atoms, 96 k-points, bands at 4 k-points): 15 s on 4 vCPUs (AMD EPYC).", "Our DFT code, r²SCAN DFPT Γ-point phonons, permittivity and Born charges with their ground state (12 atoms, 180 k-points, further k-points of its own for the field's response): 4.6 min on 16 vCPUs (Intel Xeon).", "pydefect, finite-size charge corrections, 10 runs: 2 to 3 s each on 4 vCPUs (AMD EPYC), summing to 25 s.", "Its runs, timed or not, include those on the perfect crystal, and the semilocal search for the defect's structures."]}}